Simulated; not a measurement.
{"formula": "NbNiRh2", "space_group": "P4/mmm", "property": "optical response and colour of a metal", "method": {"name": "r²SCAN", "program": "dft", "known_error": "In our tests on 21 metals, its reflectance near 633 nm missed the measured one by 4 percentage points in the median, but by 19 to 28 in copper, TiN and AuAl₂, and in an earlier test by 38 in VN."}, "notes": ["The spectrum is that of independent particles, without local fields or spin–orbit coupling. The free electrons' damping isn't calculated, but taken as 0.1 eV. The transitions between bands are smeared by 0.1 eV, and their lifetimes, which would smooth peaks and dips, are left out.", "A reflectance is a flat surface's at normal incidence, and the colour is that of its mirror reflection in daylight. They and ε are means over polarisations. The film is free-standing and has that mean ε, and the sunlight is AM1.5G. The sphere is far smaller than the wavelength, and a value for a range is a mean over photon energy.", "These are the figures of the magnetic order that is given, and can change much with that order. The plasma energy and colour can be far off if the moments are false.", "The lowest plasmon is taken as the first energy at which ε₁ rises through zero with an ε₂ under 2, or under 5 if that zero is sharp. The strongest peak of energy loss can lie far higher. Over 8 eV ε₁ often grazes zero, so the plasmon can be many eV wide, and another zero could have counted. Its energy hasn't been tested against measurement.", "The remaining notes are on the crystal's structure and ground state.", "r²SCAN can give a metal moments that are too large, or that the real one lacks, and can choose the wrong order."], "values": {"unscreened_plasma_energy_of_free_electrons_eV": 4.44, "least_unscreened_plasma_energy_over_polarisations_eV": 4.04, "polarisation_of_plasmon_and_onset": "across c", "lowest_plasmon_eV": 9.57, "interband_onset_eV": null, "reflectance_percent": {"450 nm": 64, "550 nm": 65, "633 nm": 65, "650 nm": 65}, "permittivity_at_633_nm": {"ε1": 12, "ε2": 50}, "interband_ε2": {"0.5 eV": 16, "0.75 eV": 29, "1 eV": 29, "1.25 eV": 38, "1.5 eV": 44, "2 eV": 49, "3 eV": 36, "5 eV": 7.8}, "colour_CIELAB": {"L*": 84, "a*": 0, "b*": 0, "C*": 1}, "sunlight_absorbed_by_an_opaque_piece_percent": 37, "daylight_through_a_10_nm_film_percent": 8, "width_of_hyperbolic_range_eV": 0.0, "absorption_of_a_small_sphere_in_water_um2_per_um3": {"400 to 700 nm": 6.3, "700 to 1350 nm": 2.1}, "mean_interband_ε2_from_800_to_2500_nm": 32}, "structure": {"cell": {"a": 3.862, "c": 3.688}, "sites": [["Nb", "1a", 0, 0, 0], ["Ni", "1c", 0.5, 0.5, 0], ["Rh", "2e", 0, 0.5, 0.5]], "relaxed_in": "r²SCAN", "starting_structure": "a calculated one from the Alexandria database"}, "ground_state": {"method": "r²SCAN", "program": "dft", "energy_above_hull_meV_per_atom": 2, "magnetic_order": "ferromagnetic"}, "notes_on_the_results": {"notes": ["The free electrons' plasma energy is 4.44 eV (4.6 across c and 4.0 along c). The plasmon is given for light polarised across c, where the crystal conducts best. That polarisation's ε₁ first rises through zero at 0.59 eV, but with an ε₂ of 34 that is too damped to count as a plasmon. The lowest zero that is sharp, or has little loss, is the plasmon at 9.57 eV.", "Up to 8 eV, the mean ε₂ of the transitions between bands has a local peak of 51 at 1.8 eV. For light polarised across c, the ε₂ of the transitions between bands is already over 1 at 0.3 eV, the lowest energy that is looked at, so no onset is given. A clear window, in which it stays under 1 just above the plasmon, is looked for only where the plasmon lies under 5 eV.", "The absorption of a small sphere of it in water has no strong, clear peak between 0.5 and 5 eV, but rises to 49 μm² per μm³ by 5 eV. The sphere's plasmon needs ε₁ near −3.5 and a small ε₂.", "From 2.53 eV to 2.76 eV, ε₁ is negative for one polarisation and positive for another, and that is the widest of several such stretches. But to count as hyperbolic it has to be larger in size than ε₂ in both, and no such range is 0.05 eV wide. Within that stretch it comes nearest at 2.68 eV, where ε is 0.68 + 36i across c and −6.8 + 38i along c."]}, "run_times": {"this_property": ["r²SCAN single point with independent-particle optics (4 atoms, 4,050 k-points, 2,025-point k-mesh for the optics, 72 bands, k·p interpolation between the k-points, spin-polarised): 79 s on 4 vCPUs (AMD EPYC)."]}}